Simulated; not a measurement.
{"formula": "Ga4TiO8", "space_group": "C2/m", "property": "Seebeck coefficient against doping and temperature", "of": {"carriers": "electrons"}, "method": {"name": "Boltzmann equation at a constant relaxation time, on HSE06's bands with spin–orbit coupling, as our own script fitted them to its levels and r²SCAN's", "program": "The DFT code and BoltzTraP2 26.3.1"}, "notes": ["BoltzTraP2 interpolated the bands from 219 k-points that symmetry leaves distinct, and misses further points near the edges by about 1 meV.", "Each mass is that of one parabolic band with as many electrons and the same conductivity or Seebeck coefficient.", "While one sign of carrier conducts, the coefficient depends on how the relaxation time changes with energy, and not on its length. The second set of values has scattering in proportion to the density of states, which in doped crystals missed measurements by more, nearly always falling short, and sometimes had the wrong sign.", "The highest power factor is sought among the dopings of 10¹⁷ to 10²¹ per cm³ that give the coefficient the carriers' own sign, and leave the Fermi level within 0.5 eV of the gap.", "Doping only moves the Fermi level in the static crystal's bands, which is crude at 10²¹ per cm³. Phonon drag and polarons are left out, and whether the crystal can be so doped or so heated isn't calculated.", "The remaining notes are on the crystal's structure and ground state.", "The gap in r²SCAN is typically 20 to 30% too narrow, by our tests."], "caution": "Some of these results are doubtful; see the notes after them.", "structure": {"cell": {"a": 12.234, "b": 3.023, "c": 9.495, "beta": 124.29}, "sites": [["Ga", "4i", 0.2402, 0, 0.6362], ["Ga", "4i", 0.4642, 0, 0.2877], ["Ti", "2a", 0, 0, 0], ["O", "4i", 0.1076, 0, 0.6891], ["O", "4i", 0.1657, 0, 0.2202], ["O", "4i", 0.3547, 0, 0.5406], ["O", "4i", 0.4428, 0, 0.0794]], "relaxed_in": "r²SCAN", "starting_structure": "a calculated one from the Materials Project"}, "values": {"net_doping_per_cm3": [1e+18, 1e+19, 1e+20, 1e+21], "seebeck_coefficient_microvolt_per_K": {"300 K": [-593, -398, -225, -82], "600 K": [-700, -502, -307, -117], "900 K": [-733, -534, -336, -136]}, "seebeck_coefficient_with_scattering_by_density_of_states_microvolt_per_K": {"300 K": [-477, -282, -114, -92], "600 K": [-634, -437, -252, -126], "900 K": [-708, -510, -317, -145]}, "seebeck_coefficient_by_axis_microvolt_per_K": {"best conducting": {"300 K": [-623, -428, -250, -91], "600 K": [-717, -519, -322, -124], "900 K": [-743, -544, -346, -141]}, "second": {"300 K": [-532, -335, -153, 9], "600 K": [-614, -416, -219, -19], "900 K": [-647, -449, -250, -41]}, "third": {"300 K": [-501, -304, -119, 30], "600 K": [-589, -390, -194, 2], "900 K": [-628, -429, -230, -24]}}, "conductivity_over_relaxation_time_1e18_per_ohm_m_s": {"300 K": [0.017, 0.17, 1.6, 12], "600 K": [0.013, 0.13, 1.3, 11], "900 K": [0.012, 0.12, 1.1, 10]}, "conductivity_over_relaxation_time_by_axis_1e18_per_ohm_m_s": {"best conducting": {"300 K": [0.036, 0.36, 3.6, 33], "600 K": [0.033, 0.33, 3.3, 32], "900 K": [0.031, 0.31, 3.1, 30]}, "second": {"300 K": [0.011, 0.11, 0.87, 2.4], "600 K": [0.0046, 0.046, 0.41, 1.7], "900 K": [0.0027, 0.027, 0.25, 1.3]}, "third": {"300 K": [0.0042, 0.04, 0.28, 0.45], "600 K": [0.0014, 0.013, 0.11, 0.36], "900 K": [0.00071, 0.0071, 0.064, 0.28]}}, "fermi_level_above_the_conduction_band_bottom_eV": {"300 K": [-0.1, -0.04, 0.02, 0.12], "600 K": [-0.29, -0.17, -0.04, 0.12], "900 K": [-0.48, -0.31, -0.12, 0.1]}, "conductivity_mass_in_electron_masses": {"300 K": [1.6, 1.6, 1.8, 2.3], "600 K": [2.1, 2.1, 2.2, 2.5], "900 K": [2.4, 2.4, 2.5, 2.7]}, "seebeck_mass_in_electron_masses": {"300 K": [2.2, 2.2, 2.6, 2.9], "600 K": [2.5, 2.5, 2.5, 2.2], "900 K": [2.1, 2.1, 2.1, 1.8]}, "highest_power_factor_over_relaxation_time_1e10_W_per_m_K2_s": {"300 K": 11, "600 K": 18, "900 K": 21}, "doping_at_that_power_factor_per_cm3": {"300 K": 4e+20, "600 K": 5e+20, "900 K": 6e+20}, "seebeck_coefficient_at_that_power_factor_microvolt_per_K": {"300 K": -136, "600 K": -175, "900 K": -187}, "gap_of_these_bands_eV": 4.26}, "ground_state": {"method": "r²SCAN", "program": "dft", "energy_above_hull_meV_per_atom": 5, "magnetic_order": "none"}, "notes_on_the_results": {"notes": ["The bands are r²SCAN's, corrected by a fit to HSE06's own levels at 43 k-points. Near the edges the fit misses a point that is left out of it by about 6 meV, on average.", "The bands have a gap of 4.26 eV, against a gap of 3.00 eV in r²SCAN with spin–orbit coupling.", "Within 0.3 eV of their bottom, the conduction bands have minima at Γ (one valley).", "The values without an axis are for grains of all orientations side by side. In so low a symmetry the axes are the conductivity's principal ones, which are found anew at each doping and temperature. It can conduct under 5% as well along the second and along the third as it does at best, so the coefficient there is of little use."], "on_the_method": {"known_error": "In our only tests with gaps over 1 eV in r²SCAN, on three oxides and TiCoSb, whose gaps reach 2.2 eV, it fell short of all 14 measured coefficients, typically by a third."}}, "run_times": {"this_property": ["r²SCAN+SOC single point with band energies, 5 runs (13 atoms, 81 k-points): from 11 s (bands at 19 k-points) to 24 s (bands at 79 k-points) on 16 vCPUs (AMD EPYC), summing to 87 s.", "Gaussian-process model of a hybrid's correction to the bands, 3 runs: 2 s each on 4 vCPUs (Intel Xeon), summing to 6 s.", "HSE06+SOC single point with band energies, 2 runs (13 atoms, 36 k-points, light settings): 84 s (bands at 12 k-points) and 1.7 min (bands at 18 k-points) on 16 vCPUs (AMD EPYC).", "BoltzTraP2, band interpolation and Boltzmann transport (13 atoms, 11 bands, 219 irreducible k-points): 6 s on 4 vCPUs (Intel Xeon).", "BoltzTraP2, band interpolation and search for valleys (13 atoms, 11 bands, 219 irreducible k-points): 6 s on 4 vCPUs (Intel Xeon).", "Together these used 74 vCPU-minutes."]}}